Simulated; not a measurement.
{"material": "perovskite SrHfO₃ with 1 Sc for Hf and 1 Ta for Hf in 8 formula units, in the lowest arrangement found, stress-free", "wanted": "its permittivity, soft modes and gap, as a capacitor's dielectric", "series": ["perovskite SrMO₃ with 1 Sc for M and 1 Ta for M in 8 formula units, in the lowest arrangement found, stress-free: M changes", "perovskite SrHfO₃ with 1 M for Hf and 1 Ta for Hf in 8 formula units, in the lowest arrangement found, stress-free: M changes", "perovskite SrHfO₃ with 1 Sc for Hf and 1 M for Hf in 8 formula units, in the lowest arrangement found, stress-free: M changes", "perovskite SrHfO₃ with 1 Sc for Hf in 8 formula units, made neutral, in the lowest arrangement found, stress-free: what makes it neutral changes", "perovskite AHfO₃ with 1 Sc for Hf and 1 Ta for Hf in 8 formula units, in the lowest arrangement found, stress-free: A changes"], "method": "Plane-wave PAW DFT in VASP 6.6.1 (a patched build, r10), at 0 K and without spin, in a neutral periodic cell, Sr₈Hf₆ScTaO₂₄. It has a cutoff of 600 eV, mostly the GW potentials, a correction for Pulay stress, and 8 k-points, moved a quarter of a step off Γ. The learned potential PET-MAD relaxed all 3 distinct arrangements of the added and missing atoms. It then searched for distortions from 40 shaken starts, and PBEsol relaxed its lowest 3 minima and went on from the lowest. As the cell repeats, its added Ta and Sc atoms form endless rows of sites under 4 Å apart. Each functional relaxed the atoms and the lattice itself, and went on downhill wherever a vibration at Γ was unstable, alone or with a strain, whose stiffness was taken from the learned potential. So only distortions with this cell's period were tried. Force constants are by central differences: along all 117 directions in PBEsol, and along the soft and polar ones (16 in r²SCAN+rVV10 and 17 in the LDA) in the others, with PBEsol's between the rest. Optical permittivities and Born charges are by perturbation theory, which VASP doesn't have for meta-GGAs. So each permittivity that is labelled r²SCAN+rVV10 has that functional's structure and forces, but PBEsol's optical part and Born charges on that structure. For fields of 1 MV/cm, the atoms are relaxed at fixed strain under the field's forces on their zero-field Born charges, with the symmetry that the field leaves. Gaps are on a finer mesh through Γ. A hybrid's is for the r²SCAN+rVV10 structure, as PBEsol's gap there plus the hybrid's change from it on a coarse mesh. The dielectric-dependent hybrid is PBE0 with its share of exact exchange set to 1 over PBEsol's mean optical permittivity there.", "definitions": "Permittivities are relative and at fixed strain, for one domain with classical ions at 0 K, and have no part from moving walls, hopping defects or carriers. a, b and c are the conventional axes of the ideal perovskite structure, as this cell deforms them. Where it shears them, values along a, b and c are along the three perpendicular directions that lie nearest to them. A mean is a third of the trace. A numerical range is for every force constant being 0.1 eV/Å² stiffer or softer, and a permittivity is given as over a value where a direction that carries a dipole is too flat to resolve. The permittivity between two fields is the change in electric displacement over the change in field, each applied to the relaxed cell. An axis's soft mode is the lowest transverse vibration that gives at least a tenth of the ions' permittivity along it, or else the one that gives most. Where several give about a tenth, a slight change in the forces can change which that is. A negative frequency is an imaginary one. A polar distortion is one that allows a polarisation which the ions on their ideal sites wouldn't, and may be only a dopant's off-centring. Shifts are from the nearest ideal sites, less the anions' mean shift. Their polarisation has no part from the electrons, and includes that of the atoms that move around a dopant or vacancy, which isn't ferroelectricity. Space groups hold within 0.012 Å, and coordinations are Hoppe's effective ones. A cell's framework is the bonds of the cations on Hf's sites, up to 1.3 times each one's mean length. The cell counts as its phase while it keeps most of the ideal framework's bonds, gains few others, and keeps roughly its shape, so it may be tilted, distorted, or rebuilt around a dopant.", "known_errors": ["Against measurements, where the first method is judged by marks that were set beforehand. In these checks alone, a cell with any polar distortion counts as having a 1/ε of 0, since none of the measured crystals is ferroelectric.", "1/ε of zirconates, hafnates, scandates and like perovskites at room temperature, in r²SCAN+rVV10, PBEsol and the LDA: 22 values are off by a mean 10%, 13% and 11%, or with signs −2.5%, −8% and −2.3% (mark 20%). That passes.", "1/ε between undoped oxides or their axes, in r²SCAN+rVV10, PBEsol and the LDA: 20 changes are off by 23%, 24% and 26% of their mean size (mark 50%); the sign is right in 20, 20 and 20 of 20 (mark 80%). That passes. Scored again afterwards, with each polar cell's own permittivity: 20 changes are off by 24%, 26% and 26% of their mean size; the sign is right in 20, 19 and 20 of 20.", "1/ε with doping or alloying, in rutile, perovskites and MgO, where Al in rutile has only a sign, in r²SCAN+rVV10, PBEsol and the LDA: 7 changes are off by 132%, 122% and 136% of their mean size (mark 50%); the sign is right in 8, 5 and 7 of 10 (mark 80%). That misses. Scored again afterwards, with each polar cell's own permittivity: 7 changes are off by 62%, 72% and 63% of their mean size; the sign is right in 8, 6 and 7 of 10.", "The permittivity in a field has no check against measurements for such oxides.", "Undoped oxides' soft modes at room temperature, in r²SCAN+rVV10, PBEsol and the LDA: 11 values are off by a mean 17%, 27% and 15%, or with signs −14%, −27% and −9% (mark 15%). That misses.", "Undoped oxides' lattice constants at room temperature, in r²SCAN+rVV10, PBEsol and the LDA: 12 values are off by a mean 0.2%, 0.3% and 1.2%, or with signs −0.2%, −0.3% and −1.2% (mark 0.5%). That passes.", "Undoped oxides' optical permittivity, which for the first method is PBEsol's on its structure, in r²SCAN+rVV10, PBEsol and the LDA: 7 values are off by a mean 15%, 16% and 15%, or with signs 15%, 16% and 15% (mark 10%). That misses.", "Undoped oxides' gaps, mostly optical ones, in HSE06, the dielectric-dependent hybrid, r²SCAN+rVV10, PBEsol and the LDA: 18 values are off by a mean 8%, 6%, 29%, 42% and 40%, or with signs −2.6%, 3.0%, −29%, −42% and −40% (mark 10%); 11 changes are off by 38%, 20%, 38%, 48% and 43% of their mean size (mark 50%); the sign is right in 10, 11, 10, 9 and 10 of 11 (mark 80%). That passes.", "A ferroelectric cell's permittivity is that of one frozen domain. So a dopant or strain that makes it more polar can lower it here, and yet raise it at room temperature, by bringing the Curie point nearer. No such permittivity has a check against measurements.", "A finer k-mesh moved a soft mode's force constant by up to 0.1 eV/Å² in rutile, anatase and SrTiO₃, which is about 3% of a permittivity of 100, and 30% of one of 1,000. Equivalent axes can differ by as much. Four cases were repeated whole on finer meshes, which moved their gaps by under 1%.", "In the first 63 repeats in Quantum ESPRESSO, with other potentials, PBEsol's 1/ε differed by a median 3%. Soft crystals differed more: KTaO₃'s permittivity was about 330 here and 2,500 there, and BaO's 109 and 75.", "A doped cell is one arrangement, and not an average over them. So the arrangement, and the cell's shape, can decide the sign of a change, and of a trend with the share.", "The learned potential slightly favours polar forms. Of the first 135 cells that were searched again from another seed, two ended lower, by 1 and 4 meV per formula unit. "], "static_permittivity_along_a_b_c": {"r²SCAN+rVV10": [30.3, 28.9, 30.8], "PBEsol": [32.7, 32.1, 33.3], "LDA": [29.7, 29.8, 30.3]}, "mean_static_permittivity": {"r²SCAN+rVV10": 30.0, "PBEsol": 32.7, "LDA": 30.0}, "principal_static_permittivities": {"r²SCAN+rVV10": [28.0, 29.0, 33.0], "PBEsol": [30.7, 32.2, 35.3], "LDA": [28.2, 29.8, 31.8]}, "optical_permittivity_along_a_b_c": {"PBEsol on the r²SCAN+rVV10 structure": [4.53, 4.49, 4.52], "PBEsol": [4.53, 4.49, 4.53], "LDA": [4.56, 4.52, 4.55]}, "along c (the most polarisable axis in PBEsol)": {"static_permittivity's_numerical_range": {"r²SCAN+rVV10": [30.1, 31.5], "PBEsol": [32.5, 34.2], "LDA": [29.7, 31.0]}, "permittivity_between_fields_of_±1_MV_per_cm": {"r²SCAN+rVV10": 30.8, "PBEsol": 33.3, "LDA": 30.3}, "polarisation_gained_in_each_field_uC_per_cm2": {"r²SCAN+rVV10": [2.64, 2.64], "PBEsol": [2.86, 2.86], "LDA": [2.6, 2.6]}, "energy_stored_in_each_field_J_per_cm3": {"r²SCAN+rVV10": [1.32, 1.32], "PBEsol": [1.43, 1.43], "LDA": [1.3, 1.3]}}, "soft_mode_along_a_b_c_per_cm": {"r²SCAN+rVV10": [139, 136, 139], "PBEsol": [135, 129, 135], "LDA": [197, 135, 144]}, "its_share_of_the_ions'_permittivity": {"r²SCAN+rVV10": [0.11, 0.2, 0.13], "PBEsol": [0.1, 0.21, 0.14], "LDA": [0.12, 0.21, 0.14]}, "the_cell's_lowest_and_highest_optical_vibration_per_cm": {"PBEsol": [67, 816]}, "gap_eV": {"r²SCAN+rVV10": 4.01, "PBEsol": 3.49, "LDA": 3.44, "HSE06": 5.1, "dielectric-dependent hybrid": 5.59}, "dielectric-dependent_hybrid's_share_of_exact_exchange": 0.221, "space_group": {"r²SCAN+rVV10": "P-1", "PBEsol": "P-1", "LDA": "P-1"}, "a_b_c_A": {"r²SCAN+rVV10": [4.064, 4.061, 4.063], "PBEsol": [4.06, 4.056, 4.059], "LDA": [4.026, 4.02, 4.024]}, "angles_deg": {"r²SCAN+rVV10": [90.0, 90.2, 90.0], "PBEsol": [90.0, 90.4, 90.0], "LDA": [90.0, 90.4, 90.0]}, "volume_per_formula_unit_A3": {"r²SCAN+rVV10": 67.06, "PBEsol": 66.84, "LDA": 65.12}, "mean_polar_shift_of_Hf_along_a_b_c_A": {"r²SCAN+rVV10": [0.0, 0.0, 0.0], "PBEsol": [0.0, 0.0, 0.0], "LDA": [0.0, 0.0, 0.0]}, "mean_angle_at_the_anions_that_join_octahedra_deg": {"r²SCAN+rVV10": 158.3, "PBEsol": 157.3, "LDA": 156.4}, "what_explains_them_in_r²SCAN+rVV10": {"by_element": {"Sr": {"mean_bond_A": 2.692, "shortest_bond_A": 2.498, "coordination": 8.4, "largest_shift_A": 0.18, "mean_PBEsol_born_charge_along_a_b_c_e": [2.53, 2.49, 2.53]}, "Hf": {"mean_bond_A": 2.075, "shortest_bond_A": 2.054, "coordination": 6.0, "largest_shift_A": 0.0, "mean_PBEsol_born_charge_along_a_b_c_e": [5.76, 5.73, 5.78]}, "Ta": {"mean_bond_A": 1.994, "shortest_bond_A": 1.968, "coordination": 6.0, "largest_shift_A": 0.0, "mean_PBEsol_born_charge_along_a_b_c_e": [7.02, 6.79, 6.9]}, "Sc": {"mean_bond_A": 2.096, "shortest_bond_A": 2.074, "coordination": 5.9, "largest_shift_A": 0.0, "mean_PBEsol_born_charge_along_a_b_c_e": [4.55, 4.52, 4.49]}, "O": {"largest_shift_A": 0.45, "mean_PBEsol_born_charge_along_a_b_c_e": [-2.77, -2.73, -2.76]}}, "framework's_bonds": {"ideal": 48, "lost": 0, "new": 0}, "valence_edge": {"over_the_mean_potential_at_the_oxygen_cores_eV": 121.71, "elements'_shares": {"O": 0.94}}, "conduction_edge": {"over_the_mean_potential_at_the_oxygen_cores_eV": 125.72, "elements'_shares": {"Ta": 0.49, "Hf": 0.36, "O": 0.1}}}, "changes": {"from": "perovskite SrHfO₃, stress-free", "1000 over the mean static permittivity": {"r²SCAN+rVV10": -3.0, "PBEsol": -2.7, "LDA": -2.6, "methods_agree_on_the_sign": "yes"}, "the permittivity between fields of ±1 MV/cm along the most polarisable axis": {"r²SCAN+rVV10": 2.7, "PBEsol": 1.9, "LDA": 1.1, "methods_agree_on_the_sign": "yes"}, "the gap, in eV": {"r²SCAN+rVV10": -0.77, "PBEsol": -0.69, "LDA": -0.7, "HSE06": -0.76, "dielectric-dependent hybrid": -0.8, "methods_agree_on_the_sign": "yes"}}, "r²SCAN+rVV10_structure": {"cell_A": [[8.128, -0.003, -0.014], [-0.003, 8.123, 0.002], [-0.014, 0.002, 8.126]], "fractional_positions": {"Sr": "0.9862 0.9951 0.0075; 0.9944 0.9929 0.5171; 0.0171 0.5068 0.9874; 0.0127 0.5046 0.4872; 0.4873 0.9954 0.0128; 0.4829 0.9932 0.5126; 0.5056 0.5071 0.9829; 0.5138 0.5049 0.4925", "Hf": "0.2500 0.2500 0.2500; 0.2500 0.7500 0.2500; 0.7500 0.2500 0.2500; 0.7500 0.2500 0.7500; 0.7500 0.7500 0.2500; 0.7500 0.7500 0.7500", "Ta": "0.2500 0.2500 0.7500", "Sc": "0.2500 0.7500 0.7500", "O": "0.2791 0.2813 0.9934; 0.0010 0.2908 0.2196; 0.2185 0.0016 0.2120; 0.2209 0.2187 0.5066; 0.0066 0.2192 0.7789; 0.2838 0.0113 0.7745; 0.2825 0.7177 0.0013; 0.9995 0.7112 0.2176; 0.2815 0.4984 0.2880; 0.2175 0.7823 0.4987; 0.9988 0.7809 0.7822; 0.2162 0.4887 0.7255; 0.7206 0.2086 0.9989; 0.4990 0.2092 0.2804; 0.7961 0.0002 0.2798; 0.7794 0.2914 0.5011; 0.4934 0.2808 0.7211; 0.7270 0.0016 0.7054; 0.7179 0.7889 0.0004; 0.5005 0.7888 0.2824; 0.7039 0.4998 0.2202; 0.7821 0.7111 0.4996; 0.5012 0.7191 0.7178; 0.7730 0.4984 0.7946"}}, "run_times": ["a search with the learned potential PET-MAD (40 atoms): 211 s on 16 vCPUs (AMD EPYC).", "PBEsol relaxation in VASP, 4 runs (40 atoms): 298 to 529 s each on 32 vCPUs (AMD EPYC, Intel Xeon).", "PBEsol forces on displaced atoms in VASP, 8 runs (40 atoms): 1,532 to 2,399 s each on 32 vCPUs (AMD EPYC, Intel Xeon).", "r²SCAN+rVV10 relaxation in VASP (40 atoms): 886 s on 32 vCPUs (AMD EPYC).", "PBEsol permittivity and Born charges by perturbation theory in VASP, 2 runs (40 atoms): 1,009 to 1,866 s each on 32 vCPUs (AMD EPYC).", "r²SCAN+rVV10 forces on displaced atoms in VASP, 4 runs (40 atoms): 762 to 1,477 s each on 32 vCPUs (AMD EPYC).", "r²SCAN+rVV10 relaxation under constant forces in VASP (40 atoms): 1,222 s on 32 vCPUs (AMD EPYC).", "r²SCAN+rVV10 levels on a fine mesh in VASP (40 atoms): 823 s on 32 vCPUs (AMD EPYC).", "PBEsol relaxation under constant forces in VASP (40 atoms): 295 s on 32 vCPUs (AMD EPYC).", "PBEsol levels on a fine mesh in VASP, 2 runs (40 atoms): 376 to 728 s each on 32 vCPUs (AMD EPYC, Intel Xeon).", "LDA relaxation in VASP (40 atoms): 737 s on 32 vCPUs (AMD EPYC).", "LDA forces on displaced atoms in VASP, 3 runs (40 atoms): 320 to 1,426 s each on 32 vCPUs (AMD EPYC).", "LDA permittivity and Born charges by perturbation theory in VASP (40 atoms): 1,884 s on 32 vCPUs (AMD EPYC).", "LDA relaxation under constant forces in VASP (40 atoms): 651 s on 32 vCPUs (AMD EPYC).", "LDA levels on a fine mesh in VASP (40 atoms): 850 s on 32 vCPUs (Intel Xeon).", "HSE06 single point in VASP (40 atoms): 2,757 s on 32 vCPUs (AMD EPYC).", "dielectric-dependent hybrid single point in VASP (40 atoms): 1,491 s on 32 vCPUs (Intel Xeon)."]}